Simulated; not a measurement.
{"conductor": "NiSi (MnP type)", "space_group": "Pnma", "grain_boundary": "asymmetric 104° boundary (2 -3 5)/(-1 0 -1)", "guest": "C", "series": ["One C atom in each repeat of the asymmetric 104° boundary (2 -3 5)/(-1 0 -1) of NiSi (MnP type)"], "method_of_the_energies": "Plane-wave PAW DFT in our DFT code, at 0 K, without vibrations or spin–orbit coupling. The periodic cell has 322 atoms, and two boundaries about 15 Å apart, which an inversion makes alike. r²SCAN relaxed its atoms (to 0.015 eV/Å, on a coarser mesh, and without the program's test for saddles) and its third vector. The energies are single points on a mesh of 16 k-points in the whole zone, in a single layer along the normal, with a Gaussian smearing of 0.15 eV extrapolated to none, and with the search for lower electronic states on. Those in PBEsol and RPBE are on r²SCAN's structures, scaled evenly to each method's own bulk volume. The plane waves fade out smoothly around 540 eV in r²SCAN, 510 eV in PBEsol and 510 eV in RPBE. The segregation energy is the cost of moving the guest to the boundary from the perfect crystal, so a negative one favours the boundary. In the perfect crystal the guest is taken as an added atom, and has the lowest of 3 forms that r²SCAN relaxed, in holes that a learned potential proposed. That cell is fixed, and has 144 sites and 74 k-points. Any of the host's formula units that are gained or lost count at the bulk's energy. The clean boundary has the same cutoffs and k-points.", "method_of_the_resistance": "Landauer transmission at zero bias between two semi-infinite perfect crystals, from plane-wave PAW DFT in our DFT code, in r²SCAN, PBEsol and LAK (the meta-GGA of Lebeda, Aschebrock and Kümmel), all on one structure. The junction's potential comes from a slab of 482 atoms, with about 15 Å or more of each crystal, k-points that span 38 Å or more, a Gaussian smearing of 0.1 eV and no search for lower electronic states. Each crystal's potential comes from a bulk run of its own. The plane waves fade out smoothly around 540 eV in r²SCAN, 510 eV in PBEsol and 570 eV in LAK. The conductance per area, G, is averaged over the electrons' energies at 300 K, with the atoms at rest, and is summed over 38 inequivalent k-points in r²SCAN, on a fixed mesh of 12×6. With G₁ and G₂ the perfect crystals' ballistic conductances, the specific resistance is 1/G − (1/G₁ + 1/G₂)/2, a formula that takes the arriving electrons' directions to be randomised. 1 fΩ m² is 10⁻¹⁵ Ω m². The junction is one boundary of the periodic cell, cut midway to the next on each side, and not relaxed again. The program's second, refined self-consistent run was left out.", "structure_found_by": "The clean boundary is the lowest that r²SCAN relaxed after a search on learned potentials. The learned potential PET-MAD relaxed one C atom in each of 259 of the boundary's holes, which gave 147 unlike sites that lie within 4 Å of its plane and beside a disturbed atom. This series takes that potential's three lowest, and others spread evenly over its ranks. This one was number 47 from the lowest, and r²SCAN relaxed it, with no annealing. The guests repeat with the cell.", "tests": "For three lone O and C atoms at such boundaries in Ru and Cu, finer meshes at the boundary changed the segregation energy by at most 0.025 eV (2.5%). A finer sum over k-points, with 15 Å of each crystal in place of 11, changed the added resistance by at most 3% of itself. Thicker grains weren't tested with a guest. Without one, grains about 1.7 times as thick changed the resistance by 7% in MoSi2, by 4% in Cu and by under 2% in seven other conductors. On 15 ordered grain boundaries in 11 conductors, 25 Å of each crystal in the slab changed the resistance by at most 0.5%. As a second code, SIESTA with TBtrans repeated 21 of our smaller general boundaries and faults in PBEsol, on the same structures and by the same formula. Of those, 9 had guests, and all were drawn at random. Our DFT code's whole resistance differed from SIESTA's by a median 0.9%, and by at most 19%.", "lab_check": "We found no usable measurement of what a known amount of an impurity adds to a boundary's resistance. On elemental metals' clean boundaries this method missed its lab check, as in earlier studies, since real polycrystals resisted up to several times as much. These energies haven't been compared with measurements.", "geometry": {"chosen": "At random, from the boundaries with unlike planes on the two sides that fit a small periodic cell, are turned by over 15° and lie over 10° from a symmetric one. It stands for a general boundary, but isn't a draw from a real film's.", "lower grain": {"plane": "(2 -3 5)", "along_x": "[1 -1 -1]"}, "upper grain": {"plane": "(-1 0 -1)", "along_x": "[1 -1 -1]"}, "disorientation_deg": 104, "that_smallest_equivalent_rotation's_axis_from_the_boundary's_normal_deg": 90, "largest_strain_of_either_grain_in_the_plane_percent": 0.02, "r²SCAN_lattice_constants_A": [5.111, 3.345, 5.569]}, "doubts": ["Some of these results are doubtful; see the notes after them."], "guests_per_nm2": 0.79, "segregation_energy_eV": {"r²SCAN": -0.33, "PBEsol": -0.39, "RPBE": -0.34}, "resistance": {"r²SCAN": {"specific_resistance_fOhm_m2": 1.99, "conductance_per_fOhm_m2": 0.2738, "perfect_crystal's_ballistic_conductance_per_fOhm_m2": {"lower grain": 0.578, "upper grain": 0.624}, "percent_of_channels_reflected": {"lower grain": 52.6, "upper grain": 56.1}, "percent_that_must_reflect_for_want_of_a_channel_at_the_same_wavevector_of_this_cell": {"lower grain": 2.0, "upper grain": 9.0}, "change_in_the_resistance_on_every_other_k_point_percent": -3.2}, "PBEsol": {"specific_resistance_fOhm_m2": 1.91, "conductance_per_fOhm_m2": 0.281, "perfect_crystal's_ballistic_conductance_per_fOhm_m2": {"lower grain": 0.584, "upper grain": 0.632}, "percent_of_channels_reflected": {"lower grain": 51.9, "upper grain": 55.5}, "percent_that_must_reflect_for_want_of_a_channel_at_the_same_wavevector_of_this_cell": {"lower grain": 2.0, "upper grain": 10.0}, "change_in_the_resistance_on_every_other_k_point_percent": -2.1}, "LAK": {"specific_resistance_fOhm_m2": 2.04, "conductance_per_fOhm_m2": 0.2684, "perfect_crystal's_ballistic_conductance_per_fOhm_m2": {"lower grain": 0.574, "upper grain": 0.617}, "percent_of_channels_reflected": {"lower grain": 53.3, "upper grain": 56.5}, "percent_that_must_reflect_for_want_of_a_channel_at_the_same_wavevector_of_this_cell": {"lower grain": 2.0, "upper grain": 9.0}, "change_in_the_resistance_on_every_other_k_point_percent": -3.0}}, "its_range_across_methods_as_percent_of_their_mean": 6.7, "resistivity_that_one_such_boundary_across_a_line_every_10_nm_would_add_uOhm_cm": {"r²SCAN": 19.9, "PBEsol": 19.1, "LAK": 20.4}, "the_clean_boundary": {"r²SCAN_energy_J_m2": 0.93, "specific_resistance_fOhm_m2": {"r²SCAN": 1.94, "PBEsol": 1.85, "LAK": 2.01}}, "added_resistance": {"fOhm_m2": {"r²SCAN": 0.05, "PBEsol": 0.06, "LAK": 0.04}, "as_percent_of_the_clean": {"r²SCAN": 2.5, "PBEsol": 3.3, "LAK": 1.8}, "agreement": "Every method has the resistance rise.", "fOhm_m2_on_every_other_k_point": {"r²SCAN": 0.02, "PBEsol": 0.03, "LAK": -0.01}}, "the_boundary": {"about": "In r²SCAN, against the perfect crystal with as many atoms. An atom is disturbed if its dozen or so nearest neighbours lie, as a root mean square, over 0.23 Å from their places on either side, where one of the wrong element counts as missing. Those counts, the distances and the holes are of the host's atoms alone. A guest's neighbours reach to 1.25 times its shortest bond to another element, allowing for the atoms' sizes.", "guests": [{"height_over_the_boundary's_plane_A": 1.9, "neighbours_A": [["Si", 1.93], ["Si", 1.95], ["Si", 2.02], ["Ni", 2.05], ["Ni", 2.09], ["Ni", 2.25]], "Voronoi_volume_A3": 9.4, "Bader_charge_e": -2.1}], "the_guest_in_the_bulk": {"sort": "an added atom", "neighbours_A": [["Si", 1.82], ["Si", 1.9], ["Ni", 1.9], ["Ni", 1.93], ["Ni", 2.0], ["Si", 2.22]], "Voronoi_volume_A3": 8.2, "Bader_charge_e": -2.14}, "farthest_that_a_host_atom_moved_A": 1.3, "with_the_guests": {"repeat's_area_A2": 126.4, "excess_volume_A3_per_A2": 0.23, "disturbed_atoms_per_nm2": 49.0, "thickness_of_their_layer_A": 7.5, "change_in_pairs_within_2.52_A_per_nm2": {"Si–Si": 3.2, "Si–Ni": -19.0, "Ni–Ni": 7.1}, "shortest_distances_A": {"Si–Si": {"here": 2.36, "in_the_bulk": 2.65}, "Si–Ni": {"here": 2.18, "in_the_bulk": 2.26}, "Ni–Ni": {"here": 2.44, "in_the_bulk": 2.64}}, "roomiest_hole's_distance_to_its_atoms_A": {"here": 2.08, "in_the_bulk": 1.93}}, "clean": {"repeat's_area_A2": 126.4, "excess_volume_A3_per_A2": 0.2, "disturbed_atoms_per_nm2": 48.3, "thickness_of_their_layer_A": 6.7, "change_in_pairs_within_2.52_A_per_nm2": {"Si–Si": 1.6, "Si–Ni": -14.2, "Ni–Ni": 7.9}, "shortest_distances_A": {"Si–Si": {"here": 2.36, "in_the_bulk": 2.65}, "Si–Ni": {"here": 2.2, "in_the_bulk": 2.26}, "Ni–Ni": {"here": 2.42, "in_the_bulk": 2.64}}, "roomiest_hole's_distance_to_its_atoms_A": {"here": 2.14, "in_the_bulk": 1.93}}}, "structure": {"repeat_in_the_plane_A": [[8.2657, 0.0, 0.0], [-1.4951, 15.2944, 0.0]], "lower_crystal": {"fills_the_heights_below_A": -0.118, "vectors_A": [[8.2657, 0.0, 0.0], [-1.4951, 15.2944, 0.0], [-1.8056, -5.7854, 0.753]], "atoms_A": [["Ni", 1.234, 1.689, 2.041], ["Ni", 3.964, 3.693, -0.242], ["Ni", 5.085, 5.758, 0.972], ["Ni", 2.355, 3.754, 3.254], ["Si", 4.046, 1.32, 0.018], ["Si", 1.943, 3.712, 0.986], ["Si", 2.272, 6.127, 2.994], ["Si", 4.376, 3.735, 2.026]]}, "atoms_between_A": [["Si", 3.991, 1.331, -0.038], ["Si", 2.78, 13.963, 0.038], ["Si", 3.809, 9.486, 0.301], ["Ni", 6.948, 11.559, 0.339], ["Ni", 2.872, 11.598, 0.378], ["Si", 1.23, -0.003, 0.496], ["Ni", 0.71, 13.204, 0.63], ["Ni", 4.886, 13.267, 0.665], ["Si", 0.901, 8.214, 0.801], ["Si", 1.875, 3.71, 0.835], ["Ni", 5.035, 5.776, 0.874], ["Si", 0.81, 10.838, 0.885], ["Ni", 0.943, 5.829, 0.906], ["Ni", 7.114, 7.427, 1.257], ["Ni", 3.018, 7.481, 1.272], ["Si", 6.217, 9.551, 1.374], ["Si", 7.32, 2.392, 1.376], ["Si", 7.143, 5.034, 1.39], ["Ni", 1.784, 15.259, 1.709], ["Ni", 7.464, 0.036, 1.754], ["Si", 6.95, 13.245, 1.861], ["Si", 4.286, 3.726, 1.883], ["Ni", 5.265, 1.632, 1.922], ["Ni", 1.183, 1.706, 1.941], ["Si", 3.906, 14.583, 2.374], ["Si", 4.104, 11.943, 2.394], ["Si", 5.098, 7.44, 2.449], ["Ni", 0.011, 9.508, 2.582], ["Ni", 4.196, 9.557, 2.592], ["Ni", 2.047, 11.168, 2.913], ["Ni", 6.226, 11.219, 2.914], ["Si", 1.114, 13.291, 2.92], ["Si", 2.156, 6.169, 2.938], ["Ni", 6.333, 3.698, 3.077], ["Ni", 2.245, 3.788, 3.09], ["Si", 2.153, 8.811, 3.121], ["Si", 3.206, 1.671, 3.13], ["Ni", 4.289, 5.424, 3.379], ["Ni", 0.095, 5.382, 3.391], ["Si", 7.506, 7.52, 3.563], ["Si", 0.201, 3.008, 3.665], ["Si", 0.473, 0.358, 3.719], ["Si", 0.017, 11.188, 4.111], ["Ni", -0.913, 13.302, 4.13], ["Ni", 3.152, 13.255, 4.138], ["Si", 5.659, 1.665, 4.187], ["Ni", 5.158, 14.885, 4.366], ["Ni", 1.059, 14.948, 4.474], ["Si", 6.31, 5.372, 4.565], ["Si", 5.437, 9.918, 4.654], ["Si", 5.284, 12.538, 4.662], ["Ni", 5.502, 7.539, 4.711], ["Ni", 1.308, 7.474, 4.731], ["Si", 3.458, 4.081, 5.083], ["Si", 3.417, 6.737, 5.123], ["Ni", -0.729, 9.166, 5.19], ["Si", 2.404, 11.226, 5.227], ["Ni", 3.395, 9.1, 5.251], ["Ni", 3.592, 1.741, 5.322], ["Ni", 7.721, 1.661, 5.344], ["Si", 0.361, 5.396, 5.687], ["Ni", 5.559, 3.336, 5.695], ["Ni", 1.391, 3.331, 5.71], ["Si", 3.154, 14.945, 5.724], ["Si", 1.56, 1.07, 6.109], ["Si", 0.355, 13.604, 6.209], ["Ni", 4.471, 11.186, 6.354], ["Ni", 0.331, 11.275, 6.381], ["Si", 1.38, 9.171, 6.449], ["Ni", 6.531, 12.851, 6.6], ["Si", 5.743, 15.106, 6.659], ["Ni", 2.446, 5.407, 6.706], ["Ni", 6.558, 5.448, 6.792], ["Ni", 2.447, 12.896, 6.839], ["Si", 6.781, 7.799, 6.869], ["Si", 7.567, 3.278, 6.899], ["Ni", 4.643, 7.095, 7.017], ["Si", 6.558, 10.444, 7.057], ["Ni", 0.688, 7.118, 7.12], ["Si", 4.542, 1.88, 7.29], ["Si", 4.478, 4.552, 7.396], ["Si", 4.08, 9.282, 7.722], ["Si", 4.562, 12.911, 7.804], ["Ni", 3.832, 15.109, 7.959], ["Si", 1.869, 3.66, 8.11], ["Si", 1.272, 0.164, 8.27], ["Si", 2.888, 6.888, 8.323], ["Si", 1.258, 11.07, 8.428], ["Si", 1.812, 14.303, 8.714], ["Ni", 6.208, 14.185, 8.767], ["Ni", 3.401, 11.25, 8.782], ["Ni", -0.797, 11.788, 8.801], ["Ni", 6.147, 8.908, 8.813], ["Ni", 2.057, 8.964, 8.835], ["Si", 7.237, 4.991, 8.898], ["Si", -0.027, 7.967, 9.023], ["Ni", -0.165, 2.938, 9.057], ["Ni", 3.869, 3.013, 9.069], ["Si", 6.15, 1.798, 9.091], ["Ni", 5.16, 5.825, 9.129], ["Ni", 1.075, 5.735, 9.138], ["Ni", 4.355, 13.294, 10.088], ["Ni", 1.49, 12.608, 10.233], ["Ni", 4.478, 0.631, 10.236], ["Ni", 0.366, 0.667, 10.309], ["C", 6.25, 12.55, 10.314], ["Ni", 0.169, 9.844, 10.323], ["Si", -0.442, 13.699, 10.361], ["Ni", 4.274, 9.579, 10.383], ["Si", 2.454, 1.588, 10.411], ["Si", 6.291, 10.624, 10.414], ["Ni", 5.94, 3.74, 10.453], ["Ni", 1.773, 3.757, 10.484], ["Ni", 7.218, 6.663, 10.518], ["Ni", 3.038, 6.809, 10.541], ["Si", 5.182, 7.558, 10.651], ["Si", 3.865, 4.676, 10.668], ["Si", 5.065, 15.212, 10.883], ["Si", 3.423, 11.588, 11.079], ["Si", 2.171, 8.887, 11.153], ["Si", 7.95, 2.798, 11.283], ["Si", 0.997, 5.85, 11.337], ["Si", 2.537, 14.154, 11.676], ["Si", 5.406, 2.02, 11.847], ["Si", 1.134, 11.13, 11.964], ["Si", -0.147, 8.176, 11.968], ["Si", 6.839, 5.054, 12.05], ["Si", 6.535, 12.449, 12.316], ["Si", 1.229, 0.169, 12.398], ["Si", 5.236, 9.341, 12.528], ["Si", 2.651, 3.232, 12.548], ["Ni", 0.444, 13.292, 12.562], ["Ni", 3.358, 1.018, 12.567], ["Ni", -0.949, 10.293, 12.634], ["Ni", 4.473, 13.321, 12.642], ["Si", 3.982, 6.353, 12.651], ["Ni", 7.428, 1.062, 12.684], ["Ni", 4.746, 4.165, 12.761], ["Ni", 6.107, 7.227, 12.799], ["Ni", 3.161, 10.179, 12.807], ["Ni", 1.906, 7.309, 12.829], ["Ni", 0.605, 4.184, 12.85], ["Ni", 6.68, 14.163, 13.961], ["Ni", 2.497, 14.199, 14.015], ["Ni", 1.292, 1.944, 14.024], ["Ni", 5.36, 11.149, 14.063], ["Ni", 5.371, 1.989, 14.105], ["Ni", 2.695, 5.083, 14.159], ["Si", 4.617, 15.094, 14.193], ["Ni", 1.154, 11.149, 14.208], ["Ni", 4.044, 8.133, 14.209], ["Si", 3.289, 12.047, 14.243], ["Ni", -0.151, 8.153, 14.251], ["Si", 7.488, 2.883, 14.257], ["Ni", 6.761, 5.091, 14.258], ["Si", 0.629, 5.994, 14.386], ["Si", 1.97, 9.01, 14.46], ["Si", 3.307, 1.05, 14.835], ["Si", 0.427, 13.285, 14.84], ["Si", -0.906, 10.268, 14.949], ["Si", 4.699, 4.162, 15.007], ["Si", 6.067, 7.245, 15.054]], "upper_crystal": {"fills_the_heights_above_A": 15.295, "vectors_A": [[-1.3541, -3.0589, 0.0], [6.9116, -3.0589, 0.0], [-3.16, 1.3985, 3.7652]], "atoms_A": [["Ni", -1.316, 17.768, 16.437], ["Ni", 1.414, 14.731, 16.495], ["Ni", 2.536, 14.234, 14.152], ["Ni", -0.194, 17.272, 14.095], ["Si", 1.496, 16.523, 18.073], ["Si", -0.606, 15.625, 15.654], ["Si", -0.277, 15.479, 12.517], ["Si", 1.826, 16.377, 14.936]]}}, "notes_on_the_results": {"doubts": ["The host has changed its form, which the added resistance includes. With the guests taken out again, r²SCAN relaxes it to 1.16 eV a repeat above the clean form, where it has 1.99 fΩ m² against the clean form's 1.94.", "Atoms in the middle between the two boundaries lie up to 0.2 Å from the crystal's sites, so the junction is strained where it meets the perfect crystals, and a longer cell may give other values.", "In r²SCAN, PBEsol and LAK: a crystal's potential in the slab strays from its bulk's by over 0.15 eV somewhere, so the slab may be too short."]}, "run_times": ["relaxations of the guest in the boundary's holes, on the learned potential PET-MAD (322 atoms): 1,772 s on 32 vCPUs (AMD EPYC).", "r²SCAN relaxation of the boundary with its guest, in our DFT code (322 atoms): 1,193 s on 16 vCPUs (Intel Xeon).", "r²SCAN single points of the grains' perfect crystals, in our DFT code (8 atoms): 9 s on one H200.", "r²SCAN relaxation of the clean boundary, in our DFT code (320 atoms): 12 s on one H200.", "relaxations of the guest in the perfect crystal's holes, on the learned potential PET-MAD (145 atoms): 252 s on 32 vCPUs (AMD EPYC).", "r²SCAN relaxation of the guest in the perfect crystal, in our DFT code, 3 runs (145 atoms): 12 to 14 s each on one H100.", "r²SCAN single point of the perfect supercell, in our DFT code, 2 runs (144 atoms): 12 to 39 s each on one H200.", "r²SCAN single point of the guest in the perfect crystal, in our DFT code (145 atoms): 65 s on one H100.", "PBEsol relaxation of the bulk, in our DFT code (8 atoms): 23 s on 16 vCPUs (AMD EPYC).", "PBEsol single point of the guest in the perfect crystal, in our DFT code (145 atoms): 40 s on one H100.", "PBEsol single point of the perfect supercell, in our DFT code (144 atoms): 33 s on one H200.", "RPBE relaxation of the bulk, in our DFT code (8 atoms): 23 s on 16 vCPUs (AMD EPYC).", "RPBE single point of the guest in the perfect crystal, in our DFT code (145 atoms): 43 s on one H100.", "RPBE single point of the perfect supercell, in our DFT code (144 atoms): 41 s on one H200.", "r²SCAN single point of the bicrystal with its guests, in our DFT code (322 atoms): 2,864 s on 32 vCPUs (Intel Xeon).", "r²SCAN single points of the grains' perfect crystals, in our DFT code (8 atoms): 22 s on one H100.", "PBEsol single point of the bicrystal with its guests, in our DFT code (322 atoms): 475 s on 32 vCPUs (AMD EPYC).", "PBEsol single points of the grains' perfect crystals, in our DFT code (8 atoms): 15 s on one H100.", "RPBE single point of the bicrystal with its guests, in our DFT code (322 atoms): 555 s on 32 vCPUs (AMD EPYC).", "RPBE single points of the grains' perfect crystals, in our DFT code (8 atoms): 19 s on one H100.", "r²SCAN single point of the bicrystal, in our DFT code (320 atoms): 73 s on one H100.", "PBEsol single point of the bicrystal, in our DFT code (320 atoms): 36 s on one H100.", "RPBE single point of the bicrystal, in our DFT code (320 atoms): 36 s on one H100.", "r²SCAN transmission in our DFT code, 3 runs (481 to 482 atoms): 269 to 349 s each on one H100.", "PBEsol transmission in our DFT code, 2 runs (481 to 482 atoms): 293 to 294 s each on one H100.", "LAK transmission in our DFT code, 2 runs (481 to 482 atoms): 511 to 514 s each on one H100.", "r²SCAN relaxation of the boundary with its guests taken out again, in our DFT code (320 atoms): 401 s on 16 vCPUs (AMD EPYC)."]}